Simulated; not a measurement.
{"material": "amorphous SiO₂/largely crystalline HfO₂ with an oxide layer of 75% Zr and 25% B", "family": "dipole layers between amorphous silica and largely crystalline hafnia", "design": {"dopant": "B", "codopant": "Zr", "share": 75}, "added_cations_1e14_per_cm2": {"B": 1.81, "Zr": 5.44}, "method": "Learned potentials made this structure. NEP89 quenched the two films, and PET-MAD relaxed them, and then, with every mass set to 25 u, melted the middle of the stack at 5000 K, held it at 3200 K for 4.5 ps, cooled it to 1400 K in 9 ps and then to 100 K, and relaxed it. r²SCAN at 500 eV (PAW, Γ point, dipole correction) then relaxed it for up to 12 steps, towards 0.12 eV/Å. Atoms tagged 0 stayed where the potentials put them, and those tagged 2 moved as one body. The undoped stacks' and crystalline oxides' values were calculated beforehand in the DFT code, with the same PAW files. A threshold shift is the vacuum step of a blank, which is the same stack with a layer of HfO₂, less this stack's.", "check_against_measurements": "This method missed its check: for six elements, differences between mean shifts were 0.32 V off, where 0.25 was allowed and predicting no change gives 0.44. That supports a large change's direction, and not its size. The other quantities are unchecked. No measured shift was compared for B. No measured shift was compared for Zr.", "limits": "There is no silicon channel, gate metal or fixed charge, and the layer was put at the interface by hand. The potentials have no explicit long-range electrostatics. PET-MAD's energies favour large dipoles more than r²SCAN's do, so it probably exaggerates differences between layers. The slab's free faces can set its gap. The melt's height is fixed by an assumed volume for each oxide, which the added thickness mostly repeats.", "note": "This is one small glass. Its step scatters from glass to glass by 0.6 to 1.2 V, depending on the layer, so only the mean of many is a prediction. A state's shares are as the DFT code divides it among the atoms, and another division would give other shares.", "zero_of_the_shifts": "The blank only adds HfO₂ to HfO₂, which should shift nothing, yet its vacuum step lies 0.26 ± 0.05 V from that of the stack with no layer, for an unknown cause. So the zero of these shifts is unsure by about that much, and those from the blank were mostly more negative than the measured ones. This layer's mean shift is negative from the blank and positive from the stack with no layer, so the calculation doesn't show which way it moves a threshold.", "threshold_shift_of_all_cells_V": {"mean": -0.106, "standard_error": 0.074, "cells": 128, "mean_from_the_stack_with_no_layer": 0.158}, "r2SCAN": {"vacuum_step_hafnia_less_silica_eV": -1.704, "slab_gap_eV": 4.374, "highest_filled_state_shares": {"O": 0.95, "Si": 0.0, "Hf": 0.05, "B": 0.0, "Zr": 0.0}, "lowest_empty_state_shares": {"O": 0.31, "Si": 0.0, "Hf": 0.2, "B": 0.02, "Zr": 0.47}, "threshold_shift_V": 0.115, "largest_force_left_eV_per_angstrom": 0.101, "dopants": {"B": {"effective_coordination_number": 2.96, "oxygen_bond_angstrom": 1.371, "share_of_its_oxygens_on_Si": 0.17, "share_of_its_oxygens_on_Hf": 0.33}, "Zr": {"effective_coordination_number": 4.68, "oxygen_bond_angstrom": 2.032, "share_of_its_oxygens_on_Si": 0.35, "share_of_its_oxygens_on_Hf": 0.35}}, "Si_O_Si_bridges": 42, "oxygens_on_one_Si": 12, "O_O_bonds": 0}, "structure_from_the_learned_potentials": {"cell_angstrom": [10.5, 10.5, 29.0], "elements": "O Si O O Si O O O O O O O Si Si O O Si Si O O Si O O O O O O Si Si O Si Si O Si Si Si O Si O O O Si Si O O O O O Si Si O O Si Si O O O O O O Si O O O O Si O O O O Si O O O O Hf O O Hf O O O O O O O Hf O O O O O O Hf O O O O Hf O O O Hf Hf O O Hf Hf O O O O O O O O Hf O Hf O Hf Hf O Hf O Hf O Hf O Hf Hf O Hf O O Hf O Hf Hf O O Hf O Hf O O O O B B O Zr O Zr O O Zr Zr Zr O O O O O O Zr O", "tags": "11101010001001110000010010011111101100010101111100010010000101001011001012222211221111222121212211221211112221111112122212222121211121212221121111111111111111111111111", "positions_angstrom": [[2.7, 6.225, 15.871], [1.841, 8.372, 12.037], [5.702, 1.408, 10.305], [10.174, 3.996, 5.283], [5.95, 2.763, 11.184], [6.128, 1.006, 5.761], [4.98, 3.782, 10.287], [4.032, 7.667, 8.384], [0.287, 7.834, 7.599], [8.171, 8.088, 7.949], [5.144, 10.415, 13.751], [9.475, 1.37, 5.674], [5.433, 10.312, 6.655], [3.468, 4.147, 9.655], [9.895, 8.824, 9.898], [8.773, 0.022, 11.652], [9.619, 8.668, 8.349], [2.504, 10.096, 6.917], [2.319, 4.42, 5.662], [2.261, 8.677, 6.115], [0.765, 8.012, 6.055], [7.094, 6.885, 10.132], [1.303, 0.606, 6.544], [10.314, 9.224, 5.444], [9.0, 7.668, 11.907], [5.412, 8.695, 6.338], [7.575, 3.194, 5.585], [2.079, 7.595, 16.358], [4.162, 3.372, 13.586], [1.914, 6.823, 12.534], [7.463, 7.184, 11.71], [8.714, 1.464, 10.836], [10.34, 4.279, 9.868], [4.936, 7.294, 7.08], [3.247, 5.997, 11.992], [0.729, 3.241, 10.763], [6.409, 2.52, 7.887], [6.594, 1.3, 8.949], [6.242, 6.45, 7.527], [2.238, 3.115, 10.068], [8.523, 5.543, 8.507], [9.583, 9.109, 11.45], [10.264, 0.127, 6.328], [8.128, 1.125, 9.368], [0.372, 7.58, 16.345], [4.572, 3.842, 15.074], [7.179, 6.055, 12.843], [6.753, 8.554, 12.19], [9.132, 2.937, 5.992], [0.816, 5.0, 5.915], [6.099, 10.469, 8.138], [3.13, 2.115, 13.7], [6.217, 2.586, 6.262], [9.75, 4.507, 8.381], [9.122, 9.179, 18.015], [9.269, 3.171, 7.596], [0.504, 5.069, 7.513], [4.152, 6.164, 6.204], [0.719, 6.55, 5.351], [4.528, 9.439, 10.269], [3.755, 4.588, 6.434], [4.429, 7.098, 12.161], [2.544, 9.824, 8.509], [3.454, 4.271, 7.998], [0.473, 9.179, 12.261], [7.463, 6.754, 8.52], [3.499, 4.664, 12.863], [5.449, 2.861, 12.711], [3.888, 0.28, 6.514], [4.923, 3.544, 5.936], [3.362, 8.762, 9.395], [9.679, 10.195, 7.791], [6.765, 2.002, 17.588], [2.641, 2.473, 21.697], [10.416, 2.465, 21.891], [4.045, 7.714, 22.187], [2.674, 0.716, 23.648], [7.925, 0.717, 23.648], [10.484, 4.317, 18.556], [1.171, 0.758, 14.627], [10.409, 5.961, 21.896], [7.919, 4.216, 23.662], [6.686, 9.661, 17.608], [6.514, 0.705, 19.69], [4.017, 2.568, 17.839], [2.124, 7.733, 18.016], [9.292, 4.212, 22.187], [2.669, 4.213, 23.657], [0.235, 0.71, 23.706], [0.649, 2.446, 19.199], [2.633, 5.959, 21.7], [6.347, 7.284, 16.055], [7.883, 5.959, 21.701], [7.793, 5.876, 19.62], [7.892, 2.475, 21.701], [10.416, 9.46, 21.888], [4.32, 5.959, 17.942], [3.737, 7.719, 20.07], [1.383, 2.464, 23.279], [7.922, 7.712, 23.652], [6.64, 7.565, 19.225], [5.481, 7.719, 23.717], [5.342, 7.693, 17.71], [0.051, 0.603, 18.4], [0.734, 9.371, 19.387], [9.192, 4.226, 20.104], [4.045, 4.216, 22.186], [6.634, 2.467, 23.284], [5.162, 9.464, 21.895], [9.168, 5.982, 18.101], [9.077, 0.693, 19.873], [4.738, 0.63, 15.899], [2.05, 0.616, 18.209], [3.69, 4.181, 20.136], [1.752, 3.633, 15.686], [0.231, 7.713, 23.712], [3.354, 4.401, 16.534], [5.485, 0.716, 23.709], [9.297, 7.71, 22.184], [5.478, 4.216, 23.716], [7.702, 9.51, 19.535], [4.051, 0.717, 22.183], [2.67, 7.712, 23.654], [6.629, 5.965, 23.287], [5.166, 2.468, 21.894], [7.653, 2.534, 19.392], [5.159, 5.967, 21.901], [2.772, 9.49, 19.433], [2.64, 9.463, 21.699], [2.903, 5.92, 19.501], [10.468, 7.631, 18.586], [6.696, 4.26, 19.443], [1.382, 9.46, 23.279], [9.514, 6.019, 15.098], [7.892, 9.463, 21.7], [2.711, 2.494, 19.373], [0.228, 4.211, 23.713], [9.302, 0.712, 22.182], [6.632, 9.464, 23.281], [3.825, 0.762, 19.971], [7.249, 4.337, 15.551], [1.378, 5.96, 23.283], [9.056, 7.728, 20.107], [5.153, 0.846, 18.031], [2.057, 4.327, 18.234], [3.103, 5.54, 10.425], [9.007, 3.122, 17.785], [10.269, 1.898, 10.723], [9.804, 7.259, 15.47], [5.674, 0.428, 14.906], [2.894, 9.35, 12.86], [2.962, 0.094, 14.562], [2.264, 8.254, 10.475], [4.901, 9.033, 12.134], [9.435, 0.768, 16.663], [2.638, 8.908, 15.655], [0.927, 2.704, 14.166], [7.485, 6.093, 14.823], [8.172, 9.8, 16.246], [9.503, 2.748, 14.659], [4.278, 9.402, 18.047], [7.034, 0.676, 15.128], [7.629, 2.642, 11.356], [0.875, 3.562, 12.327], [8.894, 8.254, 15.175], [8.101, 2.617, 15.984], [0.847, 6.043, 19.483]]}, "structure_after_r2SCAN": {"cell_angstrom": [10.5, 10.5, 29.0], "elements": "O Si O O Si O O O O O O O Si Si O O Si Si O O Si O O O O O O Si Si O Si Si O Si Si Si O Si O O O Si Si O O O O O Si Si O O Si Si O O O O O O Si O O O O Si O O O O Si O O O O Hf O O Hf O O O O O O O Hf O O O O O O Hf O O O O Hf O O O Hf Hf O O Hf Hf O O O O O O O O Hf O Hf O Hf Hf O Hf O Hf O Hf O Hf Hf O Hf O O Hf O Hf Hf O O Hf O Hf O O O O B B O Zr O Zr O O Zr Zr Zr O O O O O O Zr O", "tags": "11101010001001110000010010011111101100010101111100010010000101001011001012222211221111222121212211221211112221111112122212222121211121212221121111111111111111111111111", "positions_angstrom": [[2.506, 6.18, 15.675], [1.781, 8.33, 11.976], [5.685, 1.391, 10.293], [10.174, 3.996, 5.283], [5.92, 2.744, 11.173], [6.128, 1.006, 5.761], [4.95, 3.764, 10.284], [4.032, 7.667, 8.384], [0.287, 7.834, 7.599], [8.171, 8.088, 7.949], [5.032, 10.449, 13.602], [9.475, 1.37, 5.674], [5.433, 10.312, 6.655], [3.444, 4.118, 9.639], [9.888, 8.827, 9.898], [8.732, 0.001, 11.661], [9.619, 8.668, 8.349], [2.504, 10.096, 6.917], [2.319, 4.42, 5.662], [2.261, 8.677, 6.115], [0.765, 8.012, 6.055], [7.033, 6.916, 10.104], [1.303, 0.606, 6.544], [10.314, 9.224, 5.444], [8.938, 7.644, 11.868], [5.412, 8.695, 6.338], [7.575, 3.194, 5.585], [1.943, 7.58, 16.145], [4.071, 3.324, 13.508], [1.852, 6.787, 12.483], [7.404, 7.155, 11.682], [8.692, 1.452, 10.854], [10.319, 4.257, 9.862], [4.936, 7.294, 7.08], [3.186, 5.967, 11.948], [0.718, 3.225, 10.736], [6.409, 2.52, 7.887], [6.594, 1.3, 8.949], [6.242, 6.45, 7.527], [2.218, 3.074, 10.039], [8.523, 5.543, 8.507], [9.534, 9.086, 11.438], [10.264, 0.127, 6.328], [8.125, 1.124, 9.378], [0.25, 7.653, 16.09], [4.474, 3.765, 15.003], [7.129, 5.952, 12.729], [6.702, 8.483, 12.29], [9.132, 2.937, 5.992], [0.816, 5.0, 5.915], [6.099, 10.469, 8.138], [3.008, 2.093, 13.567], [6.217, 2.586, 6.262], [9.75, 4.507, 8.381], [8.931, 9.187, 17.772], [9.269, 3.171, 7.596], [0.504, 5.069, 7.513], [4.152, 6.164, 6.204], [0.719, 6.55, 5.351], [4.515, 9.418, 10.249], [3.755, 4.588, 6.434], [4.375, 7.052, 12.118], [2.544, 9.824, 8.509], [3.454, 4.271, 7.998], [0.417, 9.122, 12.264], [7.463, 6.754, 8.52], [3.448, 4.636, 12.809], [5.388, 2.806, 12.689], [3.888, 0.28, 6.514], [4.923, 3.544, 5.936], [3.342, 8.745, 9.38], [9.679, 10.195, 7.791], [6.594, 2.06, 17.385], [2.438, 2.52, 21.459], [10.213, 2.512, 21.653], [3.843, 7.761, 21.949], [2.471, 0.763, 23.41], [7.722, 0.764, 23.41], [10.303, 4.358, 18.317], [1.049, 0.718, 14.512], [10.206, 6.008, 21.658], [7.716, 4.262, 23.424], [6.517, 9.729, 17.386], [6.34, 0.746, 19.487], [3.847, 2.613, 17.659], [1.955, 7.746, 17.802], [9.09, 4.259, 21.949], [2.467, 4.26, 23.419], [0.032, 0.757, 23.468], [0.467, 2.483, 18.985], [2.43, 6.006, 21.462], [6.183, 7.344, 15.874], [7.68, 6.006, 21.463], [7.614, 5.926, 19.375], [7.689, 2.522, 21.463], [10.213, 9.506, 21.65], [4.146, 6.002, 17.735], [3.549, 7.77, 19.842], [1.18, 2.511, 23.041], [7.719, 7.759, 23.414], [6.461, 7.61, 18.992], [5.278, 7.766, 23.479], [5.143, 7.742, 17.495], [-0.133, 0.655, 18.16], [0.548, 9.419, 19.14], [9.019, 4.277, 19.862], [3.843, 4.263, 21.948], [6.431, 2.514, 23.046], [4.959, 9.511, 21.657], [8.985, 6.026, 17.843], [8.899, 0.729, 19.633], [4.6, 0.685, 15.728], [1.869, 0.668, 17.98], [3.513, 4.232, 19.91], [1.615, 3.572, 15.585], [0.028, 7.76, 23.474], [3.219, 4.391, 16.394], [5.282, 0.763, 23.471], [9.094, 7.757, 21.946], [5.276, 4.262, 23.478], [7.518, 9.549, 19.295], [3.848, 0.764, 21.945], [2.467, 7.759, 23.416], [6.426, 6.012, 23.049], [4.964, 2.515, 21.656], [7.491, 2.58, 19.16], [4.956, 6.014, 21.662], [2.583, 9.542, 19.206], [2.437, 9.51, 21.46], [2.707, 5.971, 19.283], [10.291, 7.672, 18.344], [6.538, 4.309, 19.198], [1.179, 9.507, 23.041], [9.467, 5.98, 14.893], [7.689, 9.51, 21.462], [2.516, 2.544, 19.175], [0.025, 4.258, 23.475], [9.1, 0.759, 21.944], [6.429, 9.511, 23.043], [3.634, 0.808, 19.753], [7.147, 4.404, 15.461], [1.175, 6.006, 23.045], [8.884, 7.767, 19.868], [4.987, 0.898, 17.842], [1.878, 4.365, 18.052], [3.046, 5.512, 10.386], [8.866, 3.117, 17.563], [10.253, 1.88, 10.771], [9.699, 7.235, 15.246], [5.542, 0.49, 14.742], [2.838, 9.32, 12.762], [2.85, 0.093, 14.422], [2.219, 8.221, 10.424], [4.854, 8.986, 12.098], [9.228, 0.767, 16.433], [2.61, 8.865, 15.487], [0.794, 2.677, 14.057], [7.408, 6.135, 14.694], [7.998, 9.778, 16.014], [9.346, 2.742, 14.447], [4.113, 9.463, 17.856], [6.892, 0.742, 14.942], [7.596, 2.623, 11.367], [0.864, 3.622, 12.277], [8.695, 8.157, 15.0], [7.934, 2.627, 15.765], [0.648, 6.092, 19.255]]}, "run_times": ["melt and quench of 2 cells with the learned potential PET-MAD, 64 runs (167 atoms): 2,121 to 6,222 s each on 4 vCPUs (AMD EPYC, Intel Xeon).", "r²SCAN relaxation, 128 runs (167 atoms): 126 to 1,137 s each on 16 vCPUs (AMD EPYC, Intel Xeon).", "HSE06 single point, 4 runs (167 atoms): 639 to 1,405 s each on 16 vCPUs (AMD EPYC, Intel Xeon)."]}